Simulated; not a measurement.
{"formula": "SrCa2Au4", "space_group": "Immm", "property": "Mössbauer parameters", "of": {"nucleus": "197Au"}, "method": {"name": "r²SCAN", "program": "dft", "known_error": "Those of linear gold(I) were 11 to 38% too small, and those of square-planar gold(III) up to 1.9 mm/s off, most of all where the measured one is near zero."}, "notes": ["Spin–orbit coupling is left out, which can move the gradients at and beside Au. In our tests it moved some heavy elements' by next to nothing, and Bi's in Bi₂Se₃ by over half.", "The line was fitted to shifts from −1.47 to +2.45 mm/s, so one outside that range may be further off."], "values": {"sites": {"Au1": {"isomer_shift_mm_per_s": null, "quadrupole_splitting_mm_per_s": 2.67, "Vzz_1e21_V_per_m2": 23.1, "asymmetry": 0.75, "Vzz_axis": "along a"}, "Au2": {"isomer_shift_mm_per_s": null, "quadrupole_splitting_mm_per_s": 1.92, "Vzz_1e21_V_per_m2": 18.0, "asymmetry": 0.19, "Vzz_axis": "along a"}}}, "structure": {"cell": {"a": 4.019, "b": 4.485, "c": 19.822}, "sites": [["Sr", "2a", 0, 0, 0], ["Ca", "4j", 0.5, 0, 0.3123], ["Au", "4i", 0, 0, 0.4301], ["Au", "4j", 0.5, 0, 0.1572]], "relaxed_in": "r²SCAN", "starting_structure": "a guess, made by putting other elements into another crystal's structure, and relaxing or resizing it with learned potentials"}, "ground_state": {"method": "r²SCAN", "program": "dft", "energy_above_hull_meV_per_atom": 0, "magnetic_order": "none"}, "notes_on_the_results": {"notes": ["The parameters are for atoms at rest. Velocities are for the γ ray of 77.3 keV. The splitting has the sign of eQVzz, for the ground level's tabulated quadrupole moment Q of +547 mb (Stone, IAEA, INDC(NDS)-0833, 2021). A site's number counts its element's sites in the structure's order.", "At Au1 the isomer shift comes out as +5.93 mm/s.", "At Au2 the isomer shift comes out as +6.37 mm/s.", "By Löwdin's projections in the DFT code, Au1's d orbitals hold 9.73 electrons, and dxy + dx²−y² − (dxz + dyz)/2 − dz² is −0.01, with z along the axis of Vzz; Au2's d orbitals hold 9.73 electrons, and dxy + dx²−y² − (dxz + dyz)/2 − dz² is −0.02, with z along the axis of Vzz. These counts move charge from anions to cations, so they compare only between sites with like neighbours, and to about 0.03 electron. A positive imbalance makes Vzz more positive, but uneven p orbitals, which aren't counted, often outweigh it.", "The isomer shift is against a source in Pt, from the density at the nucleus by a straight line that is fitted to the measured shifts of 12 sites. It misses those by nearly a fifth of their range, so the shift isn't given as a value."]}, "run_times": {"this_property": ["r²SCAN single point with electric field gradients (7 atoms, 2,160 k-points): 3.3 min on 4 vCPUs (Intel Xeon).", "r²SCAN single point with electric field gradients on a coarser k-mesh as a check (7 atoms, 1,024 k-points): 49 s on 4 vCPUs (Intel Xeon).", "r²SCAN single point (7 atoms, 512 k-points): 40 s on 4 vCPUs (AMD EPYC).", "Together these used 19 vCPU-minutes."]}}